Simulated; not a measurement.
{"formula": "Sc2Ir6C", "space_group": "Fm-3m", "property": "optical response and colour of a metal", "method": {"name": "r²SCAN", "program": "dft", "known_error": "In our tests on 21 metals, its reflectance near 633 nm missed the measured one by 4 percentage points in the median, but by 19 to 28 in copper, TiN and AuAl₂, and in an earlier test by 38 in VN."}, "notes": ["The spectrum is that of independent particles, without local fields or spin–orbit coupling. The free electrons' damping isn't calculated, but taken as 0.1 eV. The transitions between bands are smeared by 0.1 eV, and their lifetimes, which would smooth peaks and dips, are left out.", "A reflectance is a flat surface's at normal incidence, and the colour is that of its mirror reflection in daylight. They and ε are means over polarisations. The film is free-standing and has that mean ε, and the sunlight is AM1.5G. The sphere is far smaller than the wavelength, and a value for a range is a mean over photon energy. The dip is the lowest clear local minimum from 390 to 750 nm, and its place is only rough.", "The lowest plasmon is taken as the first energy at which ε₁ rises through zero with an ε₂ under 2, or under 5 if that zero is sharp. The strongest peak of energy loss can lie far higher. Over 8 eV ε₁ often grazes zero, so the plasmon can be many eV wide, and another zero could have counted. Its energy hasn't been tested against measurement."], "values": {"unscreened_plasma_energy_of_free_electrons_eV": 4.88, "lowest_plasmon_eV": 14.12, "interband_onset_eV": null, "reflectance_percent": {"450 nm": 59, "550 nm": 54, "633 nm": 50, "650 nm": 49}, "permittivity_at_633_nm": {"ε1": 16, "ε2": 21}, "dip_in_reflectance": {"wavelength_nm": 740, "reflectance_percent": 44}, "interband_ε2": {"0.5 eV": 13, "0.75 eV": 27, "1 eV": 27, "1.25 eV": 28, "1.5 eV": 19, "2 eV": 21, "3 eV": 24, "5 eV": 12}, "colour_CIELAB": {"L*": 78, "a*": -1, "b*": -4, "C*": 4}, "sunlight_absorbed_by_an_opaque_piece_percent": 45, "daylight_through_a_10_nm_film_percent": 16, "absorption_of_a_small_sphere_in_water_um2_per_um3": {"400 to 700 nm": 7.9, "700 to 1350 nm": 5.2}, "mean_interband_ε2_from_800_to_2500_nm": 24}, "structure": {"cell": {"a": 7.982}, "sites": [["Sc", "8c", 0.25, 0.25, 0.25], ["Ir", "24e", 0.2566, 0, 0], ["C", "4a", 0, 0, 0]], "relaxed_in": "r²SCAN", "starting_structure": "a calculated one, made by putting other elements into a structure from the Materials Project or the Crystallography Open Database and relaxing it with the learned potential PET-OMat"}, "ground_state": {"method": "r²SCAN", "program": "dft", "energy_above_hull_meV_per_atom": 0, "magnetic_order": "none"}, "notes_on_the_results": {"notes": ["The mean ε₁ first rises through zero at 0.87 eV, but with an ε₂ of 30 that is too damped to count as a plasmon. The lowest zero that is sharp, or has little loss, is the plasmon at 14.12 eV.", "Up to 8 eV, the mean ε₂ of the transitions between bands has local peaks of 29 at 1.1 eV, 32 at 2.8 eV and 21 at 4.0 eV. It is already over 1 at 0.3 eV, the lowest energy that is looked at, so no onset is given. A clear window, in which it stays under 1 just above the plasmon, is looked for only where the plasmon lies under 5 eV.", "Between 0.5 and 5 eV, a small sphere of it in water absorbs with its most prominent peak at 1.56 eV, where its cross-section for each volume is 7.4 μm² per μm³ and ε is 5.7 + 18i. By 5 eV that cross-section has risen further, to 44. The sphere's plasmon needs ε₁ near −3.5 and a small ε₂."]}, "run_times": {"this_property": ["r²SCAN single point with independent-particle optics (9 atoms, 8×8×8 k-mesh, 146 bands, k·p interpolation between the k-points): 44 s on 4 vCPUs (AMD EPYC)."]}}